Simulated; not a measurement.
{"formula": "Y4MgRu2Zn", "space_group": "R-3m", "property": "Mössbauer parameters", "of": {"nucleus": "99Ru"}, "method": {"name": "r²SCAN", "program": "dft", "known_error": "In our tests its isomer shifts missed 11 measured ones by 0.06 mm/s on average, of a range of 1.9."}, "notes": ["The parameters are for atoms at rest. Velocities are for the γ ray of 89.4 keV. The coupling is eQVzz, for the excited level's tabulated quadrupole moment Q of +231 mb (Stone, IAEA, INDC(NDS)-0833, 2021).", "The isomer shift is against Ru metal, from the density at the nucleus by a straight line that is fitted to the measured shifts of 11 sites. Four of those are complex ions, which we calculated in salts of our own choice. We haven't compared this nucleus's calculated couplings with measured ones."], "values": {"sites": {"Ru": {"isomer_shift_mm_per_s": 0.01, "quadrupole_coupling_mm_per_s": -0.04, "Vzz_1e21_V_per_m2": -0.56, "asymmetry": 0, "Vzz_axis": "along c (towards a neighbouring Y)"}}}, "structure": {"cell": {"a": 4.957, "c": 24.353}, "sites": [["Y", "6c", 0, 0, 0.1275], ["Y", "6c", 0, 0, 0.3778], ["Mg", "3a", 0, 0, 0], ["Ru", "6c", 0, 0, 0.2517], ["Zn", "3b", 0, 0, 0.5]], "relaxed_in": "r²SCAN", "starting_structure": "a calculated one from the Alexandria database"}, "ground_state": {"method": "r²SCAN", "program": "dft", "energy_above_hull_meV_per_atom": 61, "magnetic_order": "none"}, "notes_on_the_results": {"notes": ["By Löwdin's projections, Ru's d orbitals hold 7.59 electrons, and dxy + dx²−y² − (dxz + dyz)/2 − dz² is 0.00, with z along the axis of Vzz. These counts move charge from anions to cations, so they compare only between sites with like neighbours, and to about 0.03 electron. A positive imbalance makes Vzz more positive, but uneven p orbitals, which aren't counted, often outweigh it."]}, "run_times": {"this_property": ["r²SCAN single point with electric field gradients, 2 runs (8 atoms): 12 s (1,323 k-points) and 17 s (2,704 k-points) on 16 vCPUs (AMD EPYC).", "r²SCAN single point (8 atoms, 500 k-points): 19 s on 4 vCPUs (AMD EPYC).", "Together these used 9.0 vCPU-minutes."]}}